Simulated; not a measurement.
{"formula": "La4Pt2Au", "space_group": "I4_1/amd", "property": "optical response and colour of a metal", "method": {"name": "r²SCAN", "program": "dft", "known_error": "In our tests on 21 metals, its reflectance near 633 nm missed the measured one by 4 percentage points in the median, but by 19 to 28 in copper, TiN and AuAl₂, and in an earlier test by 38 in VN."}, "notes": ["The spectrum is that of independent particles, without local fields or spin–orbit coupling. The free electrons' damping isn't calculated, but taken as 0.1 eV. The transitions between bands are smeared by 0.1 eV, and their lifetimes, which would smooth peaks and dips, are left out.", "A reflectance is a flat surface's at normal incidence, and the colour is that of its mirror reflection in daylight. They and ε are means over polarisations. The film is free-standing and has that mean ε, and the sunlight is AM1.5G. The sphere is far smaller than the wavelength, and a value for a range is a mean over photon energy. The dip is the lowest clear local minimum from 390 to 750 nm, and its place is only rough.", "r²SCAN misplaces the f levels of La, so the transitions from or to them are unreliable.", "The lowest plasmon is taken as the first energy at which ε₁ rises through zero with an ε₂ under 2, or under 5 if that zero is sharp. The strongest peak of energy loss can lie far higher. Over 8 eV ε₁ often grazes zero, so the plasmon can be many eV wide, and another zero could have counted. Its energy hasn't been tested against measurement."], "values": {"unscreened_plasma_energy_of_free_electrons_eV": 1.95, "least_unscreened_plasma_energy_over_polarisations_eV": 1.6, "polarisation_of_plasmon_and_onset": "across c", "lowest_plasmon_eV": 11.48, "interband_onset_eV": null, "reflectance_percent": {"450 nm": 40, "550 nm": 58, "633 nm": 64, "650 nm": 66}, "permittivity_at_633_nm": {"ε1": -8.6, "ε2": 12}, "dip_in_reflectance": {"wavelength_nm": 390, "reflectance_percent": 24}, "interband_ε2": {"0.5 eV": 66, "0.75 eV": 50, "1 eV": 47, "1.25 eV": 35, "1.5 eV": 28, "2 eV": 11, "3 eV": 4.5, "5 eV": 8.5}, "plasmonic_quality_−ε1/ε2_at_633_nm": 0.73, "colour_CIELAB": {"L*": 81, "a*": -2, "b*": 17, "C*": 18}, "sunlight_absorbed_by_an_opaque_piece_percent": 40, "daylight_through_a_10_nm_film_percent": 40, "width_of_hyperbolic_range_eV": 0.0, "absorption_of_a_small_sphere_in_water_um2_per_um3": {"400 to 700 nm": 32, "700 to 1350 nm": 4.6}, "mean_interband_ε2_from_800_to_2500_nm": 43}, "structure": {"origin_choice": 2, "cell": {"a": 9.512, "c": 9.522}, "sites": [["La", "16h", 0, 0.0606, 0.7043], ["Pt", "8c", 0, 0, 0], ["Au", "4b", 0, 0.25, 0.375]], "relaxed_in": "r²SCAN", "starting_structure": "a calculated one from the Alexandria database"}, "ground_state": {"method": "r²SCAN", "program": "dft", "energy_above_hull_meV_per_atom": 80, "magnetic_order": "none"}, "notes_on_the_results": {"notes": ["The free electrons' plasma energy is 1.95 eV (2.1 across c and 1.6 along c). The plasmon is given for light polarised across c, where the crystal conducts best. That polarisation's ε₁ first rises through zero at 3.00 eV, but with an ε₂ of 4.6 that is too damped to count as a plasmon. With such a loss a zero counts only if its width is under a fifth of its energy, and this one's width is 0.83 eV. The lowest zero that is sharp, or has little loss, is the plasmon at 11.48 eV. By axis, the lowest plasmons are: none under 8 eV (a zero at 3.00 eV is too damped) across c and 2.88 eV (a zero at 0.49 eV is too damped) along c.", "Up to 8 eV, the mean ε₂ of the transitions between bands has local peaks of 9.5 at 4.7 eV and 4.1 at 7.5 eV. For light polarised across c, the ε₂ of the transitions between bands is already over 1 at 0.3 eV, the lowest energy that is looked at, so no onset is given. A clear window, in which it stays under 1 just above the plasmon, is looked for only where the plasmon lies under 5 eV.", "Between 0.5 and 5 eV, a small sphere of it in water absorbs with its most prominent peak at 2.73 eV, where its cross-section for each volume is 51 μm² per μm³ and ε is −2.3 + 4.6i for the polarisation that absorbs most. The sphere's plasmon needs ε₁ near −3.5 and a small ε₂.", "From 0.49 eV to 1.11 eV, ε₁ is negative for one polarisation and positive for another, and that is the widest of several such stretches. But to count as hyperbolic it has to be larger in size than ε₂ in both, and no such range is 0.05 eV wide. Within that stretch it comes nearest at 0.55 eV, where ε is −19 + 69i across c and 11 + 35i along c."]}, "run_times": {"this_property": ["r²SCAN single point with independent-particle optics (14 atoms, 192 k-points, 332 bands, k·p interpolation between the k-points): 4.0 min on 4 vCPUs (Intel Xeon)."]}}